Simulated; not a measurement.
{"material": "amorphous SiO₂/largely crystalline HfO₂ with an oxide layer of 50% Al and 50% Ba", "family": "dipole layers between amorphous silica and largely crystalline hafnia", "design": {"dopant": "Ba", "codopant": "Al", "share": 50}, "added_cations_1e14_per_cm2": {"Al": 3.63, "Ba": 3.63}, "method": "Learned potentials made this structure. NEP89 quenched the two films, and PET-MAD relaxed them, and then, with every mass set to 25 u, melted the middle of the stack at 5000 K, held it at 3200 K for 4.5 ps, cooled it to 1400 K in 9 ps and then to 100 K, and relaxed it. r²SCAN at 500 eV (PAW, Γ point, dipole correction) then relaxed it for up to 12 steps, towards 0.12 eV/Å. Atoms tagged 0 stayed where the potentials put them, and those tagged 2 moved as one body. The undoped stacks' and crystalline oxides' values were calculated beforehand in the DFT code, with the same PAW files. A threshold shift is the vacuum step of a blank, which is the same stack with a layer of HfO₂, less this stack's.", "check_against_measurements": "This method missed its check: for six elements, differences between mean shifts were 0.32 V off, where 0.25 was allowed and predicting no change gives 0.44. That supports a large change's direction, and not its size. The other quantities are unchecked. Measured with Al alone, in other stacks: +40 mV for each 10¹⁴/cm² (Suarez-Segovia et al., IEEE Electron Device Letters), and +0.12 V for 0.56 nm of its oxide (Zheng et al., IEEE Transactions on Electron Devices, 2022). No measured shift was compared for Ba.", "limits": "There is no silicon channel, gate metal or fixed charge, and the layer was put at the interface by hand. The potentials have no explicit long-range electrostatics. PET-MAD's energies favour large dipoles more than r²SCAN's do, so it probably exaggerates differences between layers. The slab's free faces can set its gap. The melt's height is fixed by an assumed volume for each oxide, which the added thickness mostly repeats.", "note": "This is one small glass. Its step scatters from glass to glass by 0.6 to 1.2 V, depending on the layer, so only the mean of many is a prediction. A state's shares are as the DFT code divides it among the atoms, and another division would give other shares.", "zero_of_the_shifts": "The blank only adds HfO₂ to HfO₂, which should shift nothing, yet its vacuum step lies 0.26 ± 0.05 V from that of the stack with no layer, for an unknown cause. So the zero of these shifts is unsure by about that much, and those from the blank were mostly more negative than the measured ones.", "threshold_shift_of_all_cells_V": {"mean": -0.695, "standard_error": 0.081, "cells": 128, "mean_from_the_stack_with_no_layer": -0.43}, "r2SCAN": {"vacuum_step_hafnia_less_silica_eV": -1.75, "slab_gap_eV": 3.808, "highest_filled_state_shares": {"O": 0.94, "Si": 0.05, "Hf": 0.0, "Al": 0.0, "Ba": 0.01}, "lowest_empty_state_shares": {"O": 0.4, "Si": 0.0, "Hf": 0.6, "Al": 0.0, "Ba": 0.0}, "threshold_shift_V": 0.381, "largest_force_left_eV_per_angstrom": 0.082, "dopants": {"Al": {"effective_coordination_number": 4.4, "oxygen_bond_angstrom": 1.811, "share_of_its_oxygens_on_Si": 0.29, "share_of_its_oxygens_on_Hf": 0.65}, "Ba": {"effective_coordination_number": 5.13, "oxygen_bond_angstrom": 2.669, "share_of_its_oxygens_on_Si": 0.65, "share_of_its_oxygens_on_Hf": 0.3}}, "Si_O_Si_bridges": 43, "oxygens_on_one_Si": 10, "O_O_bonds": 0}, "structure_from_the_learned_potentials": {"cell_angstrom": [10.5, 10.5, 29.0], "elements": "O O Si O O O O Si Si O O Si O O O Si O O Si Si Si O O Si O O O Si O O Si Si O O O O O Si Si O O O Si Si O O Si O O Si O O O O O O O O O Si O Si Si O O O O Si Si O O Si Hf O O O Hf Hf O O O Hf O Hf O Hf Hf O O Hf Hf O O O O Hf O O O O Hf Hf O Hf Hf O O O O O O O O O Hf Hf Hf Hf O O O O O Hf O O Hf O O O O Hf O O O Hf Hf O O O Hf O O O O Al Al O Ba Ba Ba O O O Al O O Al Ba O O O", "tags": "100010111010110001101101111100110011101101010001000101011110010100001000112212121111212222222122211212122112112211121222122111111112122211221221111111111111111111", "positions_angstrom": [[2.271, 3.819, 10.948], [0.514, 7.755, 7.978], [7.578, 5.099, 6.017], [5.448, 2.96, 7.371], [9.312, 3.284, 12.696], [6.96, 9.418, 5.8], [10.346, 8.376, 11.212], [2.075, 5.368, 10.893], [2.911, 0.316, 9.579], [1.35, 4.02, 5.433], [3.992, 1.042, 13.263], [0.034, 3.964, 6.417], [1.534, 0.178, 10.524], [6.07, 10.284, 12.369], [3.249, 5.728, 5.663], [6.077, 6.374, 8.271], [7.47, 6.648, 5.443], [9.838, 6.253, 9.724], [10.256, 2.838, 13.925], [3.808, 7.034, 6.427], [6.233, 3.153, 10.395], [7.029, 4.261, 11.173], [5.039, 7.69, 5.598], [9.771, 10.208, 13.866], [3.396, 7.357, 14.03], [9.78, 3.712, 15.233], [7.356, 2.378, 9.502], [6.069, 7.142, 11.408], [6.71, 7.757, 7.704], [0.316, 5.029, 7.608], [7.872, 0.892, 9.159], [4.797, 0.696, 11.929], [4.504, 6.445, 7.801], [2.979, 3.756, 7.504], [3.313, 6.05, 11.747], [4.067, 0.008, 10.673], [0.856, 5.984, 11.822], [4.164, 3.02, 8.328], [10.015, 6.73, 11.278], [0.489, 10.356, 12.789], [4.05, 3.232, 5.18], [1.952, 6.064, 9.418], [5.555, 2.891, 5.765], [1.028, 9.487, 11.534], [9.461, 0.794, 8.611], [3.743, 1.508, 8.736], [9.966, 0.881, 7.081], [7.952, 0.066, 10.533], [0.534, 10.145, 6.769], [2.902, 4.169, 5.913], [2.411, 9.718, 8.508], [6.062, 6.433, 9.917], [6.595, 4.036, 5.253], [6.148, 6.405, 12.857], [0.008, 2.388, 6.805], [8.384, 9.915, 13.082], [7.321, 8.183, 11.299], [4.743, 8.068, 11.637], [2.283, 8.606, 12.033], [0.559, 6.25, 8.619], [9.084, 4.483, 5.851], [7.454, 9.692, 11.772], [1.488, 8.949, 7.423], [4.911, 3.725, 9.607], [8.576, 0.774, 6.271], [6.12, 1.372, 5.59], [6.996, 5.216, 7.552], [7.029, 0.372, 6.526], [3.43, 7.539, 12.415], [2.605, 8.134, 6.537], [6.599, 0.377, 8.15], [6.583, 7.89, 6.079], [1.768, 2.355, 18.49], [2.988, 9.011, 20.077], [6.564, 5.573, 23.812], [1.645, 0.325, 22.006], [4.545, 3.958, 19.596], [2.756, 9.072, 22.288], [0.482, 1.878, 17.016], [9.422, 3.824, 21.807], [5.127, 5.857, 15.776], [3.382, 6.989, 16.02], [8.085, 7.397, 18.174], [9.619, 3.746, 19.724], [4.122, 2.075, 23.776], [1.901, 8.815, 18.366], [0.17, 0.322, 23.393], [4.175, 0.326, 21.812], [9.37, 2.075, 23.767], [2.759, 2.075, 22.297], [8.006, 5.572, 22.284], [9.369, 5.578, 23.763], [6.565, 9.068, 23.812], [3.011, 2.095, 20.179], [1.313, 2.073, 23.82], [5.42, 0.319, 23.397], [4.172, 3.822, 21.813], [5.686, 0.33, 18.036], [7.744, 1.918, 16.379], [6.891, 3.82, 22.005], [4.461, 7.319, 19.728], [5.419, 7.32, 23.39], [8.75, 3.46, 17.988], [5.42, 3.821, 23.398], [8.008, 2.072, 22.29], [8.733, 5.56, 20.107], [3.043, 5.575, 20.146], [1.642, 3.823, 22.007], [5.652, 5.743, 19.565], [5.518, 9.13, 19.992], [9.42, 7.322, 21.801], [6.892, 0.321, 22.003], [0.811, 4.262, 18.838], [7.011, 4.238, 13.896], [7.012, 2.108, 18.258], [0.167, 3.823, 23.395], [6.869, 9.187, 18.538], [2.756, 5.575, 22.29], [1.312, 5.575, 23.814], [9.424, 0.327, 21.805], [5.572, 7.727, 17.763], [4.17, 7.32, 21.806], [6.565, 2.069, 23.816], [4.292, 0.438, 19.614], [5.474, 2.144, 19.745], [0.132, 9.34, 19.155], [9.5, 0.366, 19.743], [2.371, 8.719, 16.421], [0.719, 6.949, 18.67], [0.271, 1.926, 19.802], [3.169, 3.877, 18.146], [0.167, 7.322, 23.387], [8.257, 9.058, 20.19], [1.639, 7.323, 21.995], [4.122, 9.071, 23.762], [8.006, 9.072, 22.282], [6.546, 5.944, 17.446], [2.693, 0.396, 18.236], [6.89, 7.322, 21.995], [1.314, 9.07, 23.812], [9.48, 7.383, 19.606], [9.371, 9.073, 23.758], [4.12, 5.575, 23.768], [8.191, 2.116, 20.129], [9.673, 1.277, 14.406], [2.01, 5.55, 18.392], [8.097, 4.558, 12.494], [1.332, 2.712, 13.845], [3.49, 3.668, 13.052], [6.929, 1.765, 14.145], [10.098, 6.552, 15.313], [8.904, 6.165, 12.311], [6.062, 3.938, 17.926], [5.528, 2.123, 11.496], [6.431, 5.763, 14.488], [8.216, 0.247, 18.268], [1.965, 5.752, 16.442], [9.405, 2.601, 16.541], [2.073, 0.418, 15.036], [7.604, 6.194, 15.763], [10.165, 9.168, 14.976], [3.175, 7.068, 18.19]]}, "structure_after_r2SCAN": {"cell_angstrom": [10.5, 10.5, 29.0], "elements": "O O Si O O O O Si Si O O Si O O O Si O O Si Si Si O O Si O O O Si O O Si Si O O O O O Si Si O O O Si Si O O Si O O Si O O O O O O O O O Si O Si Si O O O O Si Si O O Si Hf O O O Hf Hf O O O Hf O Hf O Hf Hf O O Hf Hf O O O O Hf O O O O Hf Hf O Hf Hf O O O O O O O O O Hf Hf Hf Hf O O O O O Hf O O Hf O O O O Hf O O O Hf Hf O O O Hf O O O O Al Al O Ba Ba Ba O O O Al O O Al Ba O O O", "tags": "100010111010110001101101111100110011101101010001000101011110010100001000112212121111212222222122211212122112112211121222122111111112122211221221111111111111111111", "positions_angstrom": [[2.361, 3.819, 10.78], [0.514, 7.755, 7.978], [7.578, 5.099, 6.017], [5.448, 2.96, 7.371], [9.445, 3.24, 12.479], [6.96, 9.418, 5.8], [10.428, 8.364, 11.206], [2.17, 5.365, 10.79], [2.952, 0.31, 9.579], [1.35, 4.02, 5.433], [4.217, 1.092, 13.226], [0.034, 3.964, 6.417], [1.584, 0.206, 10.533], [6.19, 10.213, 12.374], [3.249, 5.728, 5.663], [6.077, 6.374, 8.271], [7.47, 6.648, 5.443], [9.869, 6.231, 9.74], [10.504, 2.88, 13.64], [3.808, 7.034, 6.427], [6.332, 3.153, 10.311], [7.099, 4.25, 11.135], [5.039, 7.69, 5.598], [9.951, 10.25, 13.862], [3.551, 7.368, 13.818], [10.179, 3.871, 14.915], [7.444, 2.439, 9.369], [6.249, 7.159, 11.348], [6.71, 7.757, 7.704], [0.316, 5.029, 7.608], [7.886, 0.912, 9.122], [4.959, 0.663, 11.88], [4.504, 6.445, 7.801], [2.979, 3.756, 7.504], [3.466, 6.031, 11.561], [4.13, 0.009, 10.666], [0.99, 5.983, 11.78], [4.164, 3.02, 8.328], [10.124, 6.721, 11.269], [0.741, 10.185, 12.863], [4.05, 3.232, 5.18], [1.984, 6.106, 9.352], [5.555, 2.891, 5.765], [1.146, 9.447, 11.488], [9.461, 0.794, 8.611], [3.743, 1.508, 8.736], [9.966, 0.881, 7.081], [7.962, 0.138, 10.518], [0.534, 10.145, 6.769], [2.902, 4.169, 5.913], [2.411, 9.718, 8.508], [6.179, 6.408, 9.895], [6.595, 4.036, 5.253], [6.311, 6.434, 12.791], [0.008, 2.388, 6.805], [8.584, 9.997, 13.004], [7.515, 8.188, 11.258], [4.916, 8.076, 11.497], [2.427, 8.528, 11.76], [0.559, 6.25, 8.619], [9.084, 4.483, 5.851], [7.597, 9.702, 11.75], [1.488, 8.949, 7.423], [4.957, 3.712, 9.605], [8.576, 0.774, 6.271], [6.12, 1.372, 5.59], [6.996, 5.216, 7.552], [7.029, 0.372, 6.526], [3.588, 7.521, 12.208], [2.605, 8.134, 6.537], [6.599, 0.377, 8.15], [6.583, 7.89, 6.079], [2.305, 2.64, 18.268], [3.565, 9.311, 19.846], [7.162, 5.878, 23.587], [2.243, 0.63, 21.781], [5.088, 4.236, 19.375], [3.354, 9.377, 22.062], [0.958, 2.193, 16.812], [10.02, 4.128, 21.582], [5.538, 6.132, 15.709], [3.743, 7.173, 15.798], [8.643, 7.661, 17.946], [10.161, 4.044, 19.497], [4.72, 2.38, 23.551], [2.434, 9.072, 18.156], [0.768, 0.626, 23.168], [4.773, 0.631, 21.587], [9.969, 2.38, 23.542], [3.357, 2.38, 22.071], [8.604, 5.877, 22.059], [9.967, 5.882, 23.538], [7.164, 9.373, 23.587], [3.572, 2.396, 19.944], [1.911, 2.378, 23.595], [6.019, 0.624, 23.172], [4.771, 4.127, 21.587], [6.22, 0.613, 17.803], [8.202, 2.21, 16.194], [7.49, 4.125, 21.78], [5.032, 7.633, 19.492], [6.018, 7.625, 23.165], [9.277, 3.781, 17.758], [6.018, 4.126, 23.172], [8.606, 2.377, 22.064], [9.287, 5.857, 19.89], [3.602, 5.867, 19.918], [2.241, 4.128, 21.781], [6.197, 6.039, 19.389], [6.102, 9.445, 19.787], [10.018, 7.626, 21.576], [7.49, 0.626, 21.777], [1.369, 4.544, 18.674], [7.21, 4.26, 13.837], [7.548, 2.403, 18.079], [0.766, 4.128, 23.17], [7.437, 9.484, 18.32], [3.354, 5.879, 22.065], [1.91, 5.88, 23.589], [10.022, 0.631, 21.58], [6.144, 8.034, 17.609], [4.768, 7.625, 21.581], [7.163, 2.374, 23.591], [4.839, 0.718, 19.376], [6.025, 2.414, 19.543], [0.674, 9.632, 18.904], [10.068, 0.662, 19.513], [2.794, 8.937, 16.198], [1.304, 7.236, 18.562], [0.828, 2.219, 19.588], [3.712, 4.154, 17.919], [0.765, 7.627, 23.162], [8.829, 9.358, 19.96], [2.237, 7.628, 21.77], [4.72, 9.376, 23.537], [8.604, 9.376, 22.057], [7.076, 6.234, 17.286], [3.224, 0.681, 17.998], [7.488, 7.627, 21.77], [1.912, 9.374, 23.587], [10.031, 7.68, 19.383], [9.97, 9.378, 23.532], [4.719, 5.88, 23.542], [8.759, 2.418, 19.912], [9.953, 1.358, 14.254], [2.554, 5.826, 18.232], [8.243, 4.525, 12.399], [1.571, 2.735, 13.474], [3.783, 3.681, 12.789], [7.137, 1.774, 14.094], [10.51, 6.634, 15.0], [9.043, 6.138, 12.318], [6.579, 4.228, 17.776], [5.723, 2.045, 11.387], [6.756, 5.841, 14.392], [8.769, 0.562, 18.057], [2.36, 5.959, 16.314], [9.864, 2.875, 16.318], [2.307, 0.657, 14.945], [8.035, 6.302, 15.547], [10.179, 9.27, 15.06], [3.73, 7.347, 17.954]]}, "run_times": ["melt and quench of 2 cells with the learned potential PET-MAD, 64 runs (162 atoms): 2,515 to 5,271 s each on 4 vCPUs (AMD EPYC, Intel Xeon).", "r²SCAN relaxation, 128 runs (162 atoms): 84 to 915 s each on 16 vCPUs (AMD EPYC, Intel Xeon).", "HSE06 single point, 4 runs (162 atoms): 379 to 1,149 s each on 16 vCPUs (AMD EPYC, Intel Xeon)."]}